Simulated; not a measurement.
{"formula": "Ca2Ni3SnGe", "space_group": "Pmma", "property": "Mössbauer parameters", "of": {"nucleus": "119Sn"}, "method": {"name": "r²SCAN", "program": "dft", "known_error": "In our tests its isomer shifts missed 27 measured ones by 0.12 mm/s on average, and its splittings were typically a quarter off, and too large for tin(II)."}, "notes": ["The parameters are for atoms at rest. Velocities are for the γ ray of 23.87 keV. The splitting has the sign of eQVzz, for the excited level's tabulated quadrupole moment Q of −132 mb (Stone, IAEA, INDC(NDS)-0833, 2021).", "The isomer shift is against CaSnO₃ or SnO₂, from the density at the nucleus by a straight line that is fitted to the measured shifts of 27 sites. How well it ranks similar crystals hasn't been tested.", "Spin–orbit coupling is left out, which can move the gradients at and beside Sn. In our tests it moved some heavy elements' by next to nothing, and Bi's in Bi₂Se₃ by over half.", "Where the asymmetry is near 1, the signs and Vzz's axis say little."], "structure": {"cell": {"a": 8.977, "b": 4.19, "c": 7.122}, "sites": [["Ca", "2a", 0, 0, 0], ["Ca", "2f", 0.25, 0.5, 0.3309], ["Ni", "2e", 0.25, 0, 0.7069], ["Ni", "4j", 0.0835, 0.5, 0.6616], ["Sn", "2c", 0, 0, 0.5], ["Ge", "2f", 0.25, 0.5, 0.9066]], "relaxed_in": "r²SCAN", "starting_structure": "a calculated one, made by putting other elements into a structure from the Materials Project or the Crystallography Open Database and relaxing it with the learned potential PET-OMat"}, "values": {"sites": {"Sn": {"isomer_shift_mm_per_s": 1.59, "quadrupole_splitting_mm_per_s": -1.64, "Vzz_1e21_V_per_m2": 17.3, "asymmetry": 0.97, "Vzz_axis": "at 86° to its shortest bond (to Ni)"}}}, "ground_state": {"method": "r²SCAN", "program": "dft", "energy_above_hull_meV_per_atom": 26, "magnetic_order": "none"}, "notes_on_the_results": {"notes": ["By Löwdin's projections, Sn's valence shell holds 1.42 s and 3.33 p electrons, of which the p orbital along the axis of Vzz holds 1.10 electrons, and the two across it 1.12 each on average. These counts move charge from anions to cations, so they compare only between sites with like neighbours, and to about 0.03 electron. In our tests an imbalance of under 0.2 electron followed the gradient poorly. In a few test crystals an s electron was worth about +3.6 mm/s of shift, and a p electron −0.4."]}, "run_times": {"this_property": ["r²SCAN single point with electric field gradients, 2 runs (14 atoms): 18 s (320 k-points) and 27 s (756 k-points) on 16 vCPUs (AMD EPYC).", "r²SCAN single point (14 atoms, 360 k-points): 23 s on 16 vCPUs (AMD EPYC).", "Together these used 18 vCPU-minutes."]}}